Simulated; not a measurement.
{"formula": "YGa", "space_group": "Cmcm", "property": "optical response and colour of a metal", "method": {"name": "r²SCAN", "program": "dft", "known_error": "In our tests on 21 metals, its reflectance near 633 nm missed the measured one by 4 percentage points in the median, but by 19 to 28 in copper, TiN and AuAl₂, and in an earlier test by 38 in VN."}, "notes": ["The spectrum is that of independent particles, without local fields or spin–orbit coupling. The free electrons' damping isn't calculated, but taken as 0.1 eV. The transitions between bands are smeared by 0.1 eV, and their lifetimes, which would smooth peaks and dips, are left out.", "A reflectance is a flat surface's at normal incidence, and the colour is that of its mirror reflection in daylight. They and ε are means over polarisations. The film is free-standing and has that mean ε, and the sunlight is AM1.5G. The sphere is far smaller than the wavelength, and a value for a range is a mean over photon energy.", "These are the figures of the magnetic order that is given, and can change much with that order. The plasma energy and colour can be far off if the moments are false.", "The lowest plasmon is taken as the first energy at which ε₁ rises through zero with an ε₂ under 2, or under 5 if that zero is sharp. The strongest peak of energy loss can lie far higher. Over 8 eV ε₁ often grazes zero, so the plasmon can be many eV wide, and another zero could have counted. Its energy hasn't been tested against measurement."], "caution": "The crystal's structure or ground state is in some doubt; see the notes after the results.", "values": {"unscreened_plasma_energy_of_free_electrons_eV": 3.23, "least_unscreened_plasma_energy_over_polarisations_eV": 2.6, "polarisation_of_plasmon_and_onset": "along c", "lowest_plasmon_eV": 13.41, "interband_onset_eV": null, "reflectance_percent": {"450 nm": 39, "550 nm": 44, "633 nm": 47, "650 nm": 48}, "permittivity_at_633_nm": {"ε1": 1.4, "ε2": 15}, "interband_ε2": {"0.5 eV": 26, "0.75 eV": 26, "1 eV": 22, "1.25 eV": 18, "1.5 eV": 19, "2 eV": 14, "3 eV": 9.8, "5 eV": 11}, "colour_CIELAB": {"L*": 72, "a*": 0, "b*": 6, "C*": 6}, "sunlight_absorbed_by_an_opaque_piece_percent": 52, "daylight_through_a_10_nm_film_percent": 35, "width_of_hyperbolic_range_eV": 0.0, "absorption_of_a_small_sphere_in_water_um2_per_um3": {"400 to 700 nm": 19, "700 to 1350 nm": 7.0}, "mean_interband_ε2_from_800_to_2500_nm": 22}, "structure": {"cell": {"a": 4.32, "b": 10.872, "c": 4.07}, "sites": [["Y", "4c", 0, 0.1394, 0.25], ["Ga", "4c", 0, 0.4261, 0.25]], "relaxed_in": "r²SCAN", "starting_structure": "a measured one from the Crystallography Open Database"}, "ground_state": {"method": "r²SCAN", "program": "dft", "energy_above_hull_meV_per_atom": 0, "magnetic_order": "ferromagnetic"}, "notes_on_the_results": {"notes": ["The free electrons' plasma energy is 3.23 eV (3.2 along a, 2.6 along b and 3.8 along c). The plasmon is given for light polarised along c, where the crystal conducts best. That polarisation's ε₁ first rises through zero at 2.05 eV, but with an ε₂ of 8.1 that is too damped to count as a plasmon. The lowest zero that is sharp, or has little loss, is the plasmon at 13.41 eV.", "Up to 8 eV, the mean ε₂ of the transitions between bands has a local peak of 11 at 5.0 eV. For light polarised along c, the ε₂ of the transitions between bands is already over 1 at 0.3 eV, the lowest energy that is looked at, so no onset is given. A clear window, in which it stays under 1 just above the plasmon, is looked for only where the plasmon lies under 5 eV.", "At 633 nm, by axis, ε is 2.8 + 13i along a, 3.0 + 24i along b and −1.6 + 9.1i along c. Depending on the polarisation, it reflects 43% along a, 54% along b and 45% along c, a contrast of 12 points by the unrounded values.", "The absorption of a small sphere of it in water has no strong, clear peak between 0.5 and 5 eV, but rises to 41 μm² per μm³ by 5 eV. The sphere's plasmon needs ε₁ near −3.5 and a small ε₂.", "From 0.64 eV to 2.05 eV, ε₁ is negative for one polarisation and positive for another, and that is the widest of several such stretches. But to count as hyperbolic it has to be larger in size than ε₂ in both, and no such range is 0.05 eV wide. Within that stretch it comes nearest at 1.67 eV, where ε is 3.9 + 14i along a, 5.9 + 19i along b and −4.3 + 14i along c.", "The remaining notes are on the crystal's structure and ground state.", "DFT often gives a metal weak moments that the real one lacks, so this one's may not be real."]}, "run_times": {"this_property": ["r²SCAN single point with independent-particle optics (4 atoms, 2,160 k-points, 38 empty bands, spin-polarised): 2.5 min on 16 vCPUs (AMD EPYC)."]}}